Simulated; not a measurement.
{"series": "A free film of a compound in the phase monoclinic (P2₁/c) with (111) faces, 5 layers of cations thick, with its lattice free, bare", "what_changes": "the compound", "about": "These values are gathered from the members' own records, and the series may have further members that aren't given here. A pair of members is compared in the methods that have both. The methods disagree on it if two put it in opposite orders, each by more than any stated margin, and it's otherwise too close to tell if one is within that margin. Signs are counted likewise. A percentage is null where the mean size is within the margin. Agreement between methods doesn't show that they're right.", "quantities": [{"quantity": "the mean surface energy of its two faces, in J/m²", "methods_and_checks": ["Single points, in VASP unless another code is named, on r²SCAN+rVV10 structures that the learned potential PET-MAD searched, at 0 K with static nuclei. One-shot HSE06 is HSE06's energy and levels on r²SCAN+rVV10's orbitals, without self-consistency. r²SCAN+rVV10's bare surface energies, as means over Wulff shapes, against 17 measured on oxides, nearly all by calorimetry on powders: 28% off on average (our mark is 25%), and 7 are too large in size; the changes between them are 79% off (mark 50%), and 37 of 49 go the right way. This missed our marks. The measurements disagree too: monoclinic ZrO2 has 3.45 J/m² by its heat of solution (Radha et al., 2009), and 1.93 by that of adsorbing water (Drazin and Castro, 2015). r²SCAN+rVV10's shifts of the outer atoms, against 18 from diffraction on TiO2, Al2O3, MgO and ZnO: 64% off on average (our mark is 40%), and 12 are too large in size; 16 of 18 have the right sign. This missed our marks. A search with twice the effort, from another seed, found a lower form, by over 0.02 J/m², in 0 of 40 bare films that keep their phase. The largest gain was 0.00 J/m², or 0% of their mean surface energy. The records give the forms so found, but a film with no such start may have missed as much."], "members": [{"member": "HfO2", "r²SCAN+rVV10": 1.667, "r²SCAN": 1.437, "PBEsol": 1.345, "LDA": 1.542, "one-shot HSE06": 1.29}, {"member": "ZrO2", "r²SCAN+rVV10": 1.503, "r²SCAN": 1.291, "PBEsol": 1.215, "LDA": 1.41, "one-shot HSE06": 1.171}, {"member": "Hf0.5Zr0.5O2", "r²SCAN+rVV10": 1.582, "r²SCAN": 1.361, "PBEsol": 1.278, "LDA": 1.474, "one-shot HSE06": 1.227}], "agreement": {"margin": 0.02, "all methods": {"on_each_member's_sign": {"agree": 3, "disagree": 0}, "on_each_pair's_order": {"agree": 3, "disagree": 0}}, "r²SCAN against r²SCAN+rVV10": {"on_each_member's_sign": {"agree": 3, "disagree": 0}, "on_each_pair's_order": {"agree": 3, "disagree": 0}, "mean_difference": -0.221, "mean_absolute_difference_as_percent_of_the_mean_size": 14.0, "mean_absolute_difference_in_changes_between_members_as_percent_of_their_mean_size": 11.0}, "PBEsol against r²SCAN+rVV10": {"on_each_member's_sign": {"agree": 3, "disagree": 0}, "on_each_pair's_order": {"agree": 3, "disagree": 0}, "mean_difference": -0.305, "mean_absolute_difference_as_percent_of_the_mean_size": 19.2, "mean_absolute_difference_in_changes_between_members_as_percent_of_their_mean_size": 20.7}, "LDA against r²SCAN+rVV10": {"on_each_member's_sign": {"agree": 3, "disagree": 0}, "on_each_pair's_order": {"agree": 3, "disagree": 0}, "mean_difference": -0.109, "mean_absolute_difference_as_percent_of_the_mean_size": 6.9, "mean_absolute_difference_in_changes_between_members_as_percent_of_their_mean_size": 19.5}, "one-shot HSE06 against r²SCAN+rVV10": {"on_each_member's_sign": {"agree": 3, "disagree": 0}, "on_each_pair's_order": {"agree": 3, "disagree": 0}, "mean_difference": -0.355, "mean_absolute_difference_as_percent_of_the_mean_size": 22.4, "mean_absolute_difference_in_changes_between_members_as_percent_of_their_mean_size": 27.4}}}, {"quantity": "the film's energy over the compound's usual crystal, in meV per cation", "methods_and_checks": ["Single points, in VASP unless another code is named, on r²SCAN+rVV10 structures that the learned potential PET-MAD searched, at 0 K with static nuclei. One-shot HSE06 is HSE06's energy and levels on r²SCAN+rVV10's orbitals, without self-consistency. r²SCAN+rVV10's bare surface energies, as means over Wulff shapes, against 17 measured on oxides, nearly all by calorimetry on powders: 28% off on average (our mark is 25%), and 7 are too large in size; the changes between them are 79% off (mark 50%), and 37 of 49 go the right way. This missed our marks. The measurements disagree too: monoclinic ZrO2 has 3.45 J/m² by its heat of solution (Radha et al., 2009), and 1.93 by that of adsorbing water (Drazin and Castro, 2015). r²SCAN+rVV10's shifts of the outer atoms, against 18 from diffraction on TiO2, Al2O3, MgO and ZnO: 64% off on average (our mark is 40%), and 12 are too large in size; 16 of 18 have the right sign. This missed our marks. A search with twice the effort, from another seed, found a lower form, by over 0.02 J/m², in 0 of 40 bare films that keep their phase. The largest gain was 0.00 J/m², or 0% of their mean surface energy. The records give the forms so found, but a film with no such start may have missed as much."], "members": [{"member": "HfO2", "r²SCAN+rVV10": 505.5, "r²SCAN": 435.7, "PBEsol": 408.0, "LDA": 467.7, "one-shot HSE06": 391.4}, {"member": "ZrO2", "r²SCAN+rVV10": 463.6, "r²SCAN": 398.3, "PBEsol": 374.6, "LDA": 434.7, "one-shot HSE06": 361.1}, {"member": "Hf0.5Zr0.5O2", "r²SCAN+rVV10": 483.8, "r²SCAN": 416.0, "PBEsol": 390.6, "LDA": 450.8, "one-shot HSE06": 375.3}], "agreement": {"margin": 3.0, "all methods": {"on_each_member's_sign": {"agree": 3, "disagree": 0}, "on_each_pair's_order": {"agree": 3, "disagree": 0}}, "r²SCAN against r²SCAN+rVV10": {"on_each_member's_sign": {"agree": 3, "disagree": 0}, "on_each_pair's_order": {"agree": 3, "disagree": 0}, "mean_difference": -67.6, "mean_absolute_difference_as_percent_of_the_mean_size": 14.0, "mean_absolute_difference_in_changes_between_members_as_percent_of_their_mean_size": 10.7}, "PBEsol against r²SCAN+rVV10": {"on_each_member's_sign": {"agree": 3, "disagree": 0}, "on_each_pair's_order": {"agree": 3, "disagree": 0}, "mean_difference": -93.2, "mean_absolute_difference_as_percent_of_the_mean_size": 19.3, "mean_absolute_difference_in_changes_between_members_as_percent_of_their_mean_size": 20.3}, "LDA against r²SCAN+rVV10": {"on_each_member's_sign": {"agree": 3, "disagree": 0}, "on_each_pair's_order": {"agree": 3, "disagree": 0}, "mean_difference": -33.2, "mean_absolute_difference_as_percent_of_the_mean_size": 6.9, "mean_absolute_difference_in_changes_between_members_as_percent_of_their_mean_size": 21.2}, "one-shot HSE06 against r²SCAN+rVV10": {"on_each_member's_sign": {"agree": 3, "disagree": 0}, "on_each_pair's_order": {"agree": 3, "disagree": 0}, "mean_difference": -108.0, "mean_absolute_difference_as_percent_of_the_mean_size": 22.4, "mean_absolute_difference_in_changes_between_members_as_percent_of_their_mean_size": 27.7}}}, {"quantity": "the film's gap, in eV", "methods_and_checks": ["Single points, in VASP unless another code is named, on r²SCAN+rVV10 structures that the learned potential PET-MAD searched, at 0 K with static nuclei. One-shot HSE06 is HSE06's energy and levels on r²SCAN+rVV10's orbitals, without self-consistency. The crystals' ionisation energies in HSE06, one-shot or self-consistent, against 9 from photoemission on oxides and GaN: 7% off on average (our mark is 10%), and 3 are too large in size; the changes between them are 71% off (mark 50%), and 24 of 27 go the right way. This missed our marks. A search with twice the effort, from another seed, found a lower form, by over 0.02 J/m², in 0 of 40 bare films that keep their phase. The largest gain was 0.00 J/m², or 0% of their mean surface energy. The records give the forms so found, but a film with no such start may have missed as much. One-shot gaps are wider than self-consistent ones by 10% in TiO2, 32% in CeO2, and within 5% of them in our other compounds that had both."], "members": [{"member": "HfO2", "r²SCAN+rVV10": 4.59, "one-shot HSE06": 5.8}, {"member": "ZrO2", "r²SCAN+rVV10": 4.28, "one-shot HSE06": 5.5}, {"member": "Hf0.5Zr0.5O2", "r²SCAN+rVV10": 4.31, "one-shot HSE06": 5.52}], "agreement": {"margin": 0.05, "one-shot HSE06 against r²SCAN+rVV10": {"on_each_member's_sign": {"agree": 3, "disagree": 0}, "on_each_pair's_order": {"agree": 2, "disagree": 0, "too_close_to_tell": 1}, "mean_difference": 1.21, "mean_absolute_difference_as_percent_of_the_mean_size": 27.6, "mean_absolute_difference_in_changes_between_members_as_percent_of_their_mean_size": 3.2}}}, {"quantity": "the crystal's ionisation energy through the film's faces, as their mean, in eV", "methods_and_checks": ["Single points, in VASP unless another code is named, on r²SCAN+rVV10 structures that the learned potential PET-MAD searched, at 0 K with static nuclei. One-shot HSE06 is HSE06's energy and levels on r²SCAN+rVV10's orbitals, without self-consistency. The crystals' ionisation energies in HSE06, one-shot or self-consistent, against 9 from photoemission on oxides and GaN: 7% off on average (our mark is 10%), and 3 are too large in size; the changes between them are 71% off (mark 50%), and 24 of 27 go the right way. This missed our marks. A search with twice the effort, from another seed, found a lower form, by over 0.02 J/m², in 0 of 40 bare films that keep their phase. The largest gain was 0.00 J/m², or 0% of their mean surface energy. The records give the forms so found, but a film with no such start may have missed as much. One-shot gaps are wider than self-consistent ones by 10% in TiO2, 32% in CeO2, and within 5% of them in our other compounds that had both."], "members": [{"member": "HfO2", "r²SCAN+rVV10": 7.34, "one-shot HSE06": 8.08}, {"member": "ZrO2", "r²SCAN+rVV10": 7.19, "one-shot HSE06": 7.92}, {"member": "Hf0.5Zr0.5O2", "r²SCAN+rVV10": 7.26, "one-shot HSE06": 7.99}], "agreement": {"margin": 0.05, "one-shot HSE06 against r²SCAN+rVV10": {"on_each_member's_sign": {"agree": 3, "disagree": 0}, "on_each_pair's_order": {"agree": 3, "disagree": 0}, "mean_difference": 0.733, "mean_absolute_difference_as_percent_of_the_mean_size": 10.1, "mean_absolute_difference_in_changes_between_members_as_percent_of_their_mean_size": 6.7}}}, {"quantity": "the mean strain of the free lattice, in per cent", "methods_and_checks": ["Single points, in VASP unless another code is named, on r²SCAN+rVV10 structures that the learned potential PET-MAD searched, at 0 K with static nuclei. One-shot HSE06 is HSE06's energy and levels on r²SCAN+rVV10's orbitals, without self-consistency. It hasn't been checked against measurements. A search with twice the effort, from another seed, found a lower form, by over 0.02 J/m², in 0 of 40 bare films that keep their phase. The largest gain was 0.00 J/m², or 0% of their mean surface energy. The records give the forms so found, but a film with no such start may have missed as much."], "members": [{"member": "HfO2", "r²SCAN+rVV10": -1.1}, {"member": "ZrO2", "r²SCAN+rVV10": -1.11}, {"member": "Hf0.5Zr0.5O2", "r²SCAN+rVV10": -1.08}]}]}